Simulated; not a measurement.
{"formula": "Ba3Sr6In", "space_group": "P2_1/m", "property": "Bader charges", "method": {"name": "r²SCAN, with Bader's analysis of the density", "program": "our DFT code", "known_error": "In our tests on over 100 crystals, our DFT code's and VASP's mean charges of an element differed by 0.01 e in the median, and by about 0.3 e at most, in perchlorates, where our DFT code's match a calculation with all the electrons."}, "notes": ["Sites are numbered by element in the order of the structure's list, and are given only where an element's atoms differ by 0.05 e or more.", "A range is over the atoms of one site, which the magnetic order or its distortion makes unlike.", "A Bader charge is not an oxidation state: in a salt it's usually smaller, and in an alloy it also counts how the atoms share the space.", "Our own script averages the atoms' charges, and gives any maximum of the density on a bond between two like atoms of a non-metal or metalloid to those atoms.", "Electrons between the atoms, as in an electride, count as an atom's unless the density has a maximum there."], "caution": "The crystal's structure or ground state is in some doubt; see the notes after the results.", "values": {"mean_charges_e": {"Ba": 0.0, "Sr": 0.4, "In": -2.35}, "charges_of_unlike_sites_e": {"Ba1": {"from": -0.06, "to": 0.03}, "Ba2": 0.23, "Ba3": {"from": -0.22, "to": -0.16}, "Sr1": 0.11, "Sr2": {"from": -0.43, "to": -0.17}, "Sr3": 1.0, "Sr4": 0.85, "Sr5": {"from": 0.07, "to": 0.13}, "Sr6": {"from": 0.57, "to": 0.72}}, "mean_basin_volumes_Å3": {"Ba": 64.3, "Sr": 47.9, "In": 68.8}, "electrons_outside_the_atoms_per_formula_unit": 0.07}, "structure": {"cell": {"a": 14.611, "b": 4.278, "c": 17.653, "beta": 93.52}, "sites": [["Ba", "2e", 0.0308, 0.25, 0.2955], ["Ba", "2e", 0.1062, 0.25, 0.0784], ["Ba", "2e", 0.4376, 0.25, 0.8113], ["Sr", "2e", 0.2253, 0.25, 0.6605], ["Sr", "2e", 0.3774, 0.25, 0.0394], ["Sr", "2e", 0.5501, 0.25, 0.4138], ["Sr", "2e", 0.6909, 0.25, 0.6969], ["Sr", "2e", 0.812, 0.25, 0.1239], ["Sr", "2e", 0.8714, 0.25, 0.5162], ["In", "2e", 0.3113, 0.25, 0.4658]], "relaxed_in": "r²SCAN", "starting_structure": "a calculated one from the Alexandria database"}, "ground_state": {"method": "r²SCAN", "program": "our DFT code", "energy_above_hull_meV_per_atom": 73, "magnetic_order": "ferrimagnetic", "kind_of_order_is_decided_in_this_method": false}, "notes_on_the_results": {"notes": ["The density has maxima away from the nuclei, whose 0.07 electrons per formula unit belong to no atom.", "The remaining notes are on the crystal's structure and ground state.", "The magnetic order is undecided, since a rougher run with opposed spins, which are slight within the atomic spheres, ended near or below parallel spins and wasn't followed up. DFT often gives a metal weak moments that the real one lacks, so this one's may not be real.", "In its magnetic order, a distortion shifts atoms by up to 0.08 Å, which is averaged out in the structure that is given."]}, "run_times": {"this_property": ["Our DFT code, r²SCAN single point with Bader charges, with its SCF unconverged (20 atoms, 96 k-points, spin-polarised): 24 min on 16 vCPUs (Intel Xeon).", "Our DFT code, r²SCAN single point with Bader charges (20 atoms, 96 k-points, spin-polarised): 34 min on 32 vCPUs (Intel Xeon).", "Together these used 25 vCPU-hours."]}}